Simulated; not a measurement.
{"formula": "Ru3Ir5", "space_group": "I-4m2", "property": "plasma frequency and Fermi velocity", "method": {"name": "r²SCAN", "program": "The DFT code and BoltzTraP2 26.3.1", "known_error": "In our tests on 28 metals, its plasma frequencies missed the measured ones by 13% in the median and were mostly too high, most of all in the magnets Fe and FeSn, at 1.7 and 2.6 times the measured."}, "notes": ["BoltzTraP2 interpolated the bands from 1066 irreducible k-points. The sums over the Fermi surface are at 300 K, without spin–orbit coupling. The plasma frequency is Drude's, unscreened. All electrons are taken to have one mean free path λ, which isn't calculated. Correlations that make electrons heavier are left out."], "structure": {"cell": {"a": 3.82, "c": 15.278}, "sites": [["Ru", "2a", 0, 0, 0], ["Ru", "4f", 0, 0.5, 0.1231], ["Ir", "2b", 0, 0, 0.5], ["Ir", "4e", 0, 0, 0.2509], ["Ir", "4f", 0, 0.5, 0.6252]], "relaxed_in": "r²SCAN", "starting_structure": "a calculated one from the Alexandria database"}, "values": {"plasma_frequency_eV": 8.53, "rms_fermi_velocity_1e5_m_per_s": 6.83, "resistivity_times_mean_free_path_1e-16_ohm_m2": 4.94, "lowest_plasma_frequency_eV": 7.97, "highest_plasma_frequency_eV": 8.8, "resistivity_times_mean_free_path_along_best_axis_1e-16_ohm_m2": 4.6, "resistivity_times_mean_free_path_along_worst_axis_1e-16_ohm_m2": 5.81}, "ground_state": {"method": "r²SCAN", "program": "dft", "energy_above_hull_meV_per_atom": 11, "magnetic_order": "none"}, "notes_on_the_results": {"notes": ["The plasma frequency is 8.80 eV in the ab plane and 7.97 along c, with a root mean square of 8.53. On their own k-mesh, these sums have 0.83 states per eV and atom at the Fermi level.", "The resistivity times λ is 4.60 × 10⁻¹⁶ Ω m² in the ab plane and 5.81 along c, with a harmonic mean of 4.94."]}, "run_times": {"this_property": ["r²SCAN single point with band energies, 2 runs (8 atoms, 400 k-points): 16 s (bands at 72 k-points) and 24 s (bands at 161 k-points) on 4 vCPUs (AMD EPYC).", "r²SCAN single point with band energies, 5 runs (8 atoms, 400 k-points): from 17 s (bands at 320 k-points) to 36 s (bands at 1,066 k-points) on 16 vCPUs (AMD EPYC), summing to 1.8 min.", "BoltzTraP2, band interpolation and Boltzmann transport, 4 runs (8 atoms): from 9 s (11 bands, 72 irreducible k-points) to 38 s (13 bands, 1,066 irreducible k-points) on 4 vCPUs (AMD EPYC), summing to 80 s.", "Together these used 37 vCPU-minutes."]}}